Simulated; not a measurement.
{"series": "Ions by the loss of Et from GaEtX, in the gas", "what_changes": "the ligand X", "about": "These values are gathered from the members' own records, and the series may have further members that aren't given here. A pair of members is compared in the methods that have both. The methods disagree on it if two put it in opposite orders, each by more than any stated margin, and it's otherwise too close to tell if one is within that margin. Signs are counted likewise. A percentage is null where the mean size is within the margin. Agreement between methods doesn't show that they're right.", "quantities": [{"quantity": "the threshold at 0 K of dissociative attachment, with the electron on what is lost, in eV", "methods_and_checks": ["A threshold is the least energy that an electron has to bring for the parts at rest, with no barrier or resonance calculated, and a negative one means that the step gives out energy. Single points in PySCF, in a triple-zeta basis with diffuse functions (quadruple zeta for CCSD(T)), on ωB97X-D3(BJ) structures, with a shared spin–orbit shift and, unless the value is vertical, zero-point energy. A member may never have been made. Each ion has the lowest form that any start reached. Other isomers weren't searched for, and may lie lower. Thresholds of attachment aren't checked against measurements."], "members": [{"member": "e⁻ + GaHEt → GaH + C2H5⁻ (X = H)", "ωB97M-V": 1.46, "PBE0-D3(BJ)": 1.69, "r²SCAN-D4": 1.73, "B2GP-PLYP-D3(BJ)": 1.62, "CCSD(T)": 1.47}, {"member": "e⁻ + GaMeEt → GaMe + C2H5⁻ (X = Me)", "ωB97M-V": 1.4, "PBE0-D3(BJ)": 1.62, "r²SCAN-D4": 1.64, "B2GP-PLYP-D3(BJ)": 1.54, "CCSD(T)": 1.41}, {"member": "e⁻ + GaEt2 → GaEt + C2H5⁻ (X = Et)", "ωB97M-V": 1.44, "PBE0-D3(BJ)": 1.66, "r²SCAN-D4": 1.69, "B2GP-PLYP-D3(BJ)": 1.57, "CCSD(T)": 1.45}, {"member": "e⁻ + GaEtCl → GaCl + C2H5⁻ (X = Cl)", "ωB97M-V": 0.88, "PBE0-D3(BJ)": 1.11, "r²SCAN-D4": 1.13, "B2GP-PLYP-D3(BJ)": 1.02, "CCSD(T)": 0.89}], "agreement": {"margin": 0.05, "all methods": {"on_each_member's_sign": {"agree": 4, "disagree": 0}, "on_each_pair's_order": {"agree": 4, "disagree": 0, "too_close_to_tell": 2}}, "PBE0-D3(BJ) against ωB97M-V": {"on_each_member's_sign": {"agree": 4, "disagree": 0}, "on_each_pair's_order": {"agree": 4, "disagree": 0, "too_close_to_tell": 2}, "mean_difference": 0.225, "mean_absolute_difference_as_percent_of_the_mean_size": 17.4, "mean_absolute_difference_in_changes_between_members_as_percent_of_their_mean_size": 2.2}, "r²SCAN-D4 against ωB97M-V": {"on_each_member's_sign": {"agree": 4, "disagree": 0}, "on_each_pair's_order": {"agree": 4, "disagree": 0, "too_close_to_tell": 2}, "mean_difference": 0.252, "mean_absolute_difference_as_percent_of_the_mean_size": 19.5, "mean_absolute_difference_in_changes_between_members_as_percent_of_their_mean_size": 5.1}, "B2GP-PLYP-D3(BJ) against ωB97M-V": {"on_each_member's_sign": {"agree": 4, "disagree": 0}, "on_each_pair's_order": {"agree": 4, "disagree": 0, "too_close_to_tell": 2}, "mean_difference": 0.143, "mean_absolute_difference_as_percent_of_the_mean_size": 11.0, "mean_absolute_difference_in_changes_between_members_as_percent_of_their_mean_size": 5.1}, "CCSD(T) against ωB97M-V": {"on_each_member's_sign": {"agree": 4, "disagree": 0}, "on_each_pair's_order": {"agree": 4, "disagree": 0, "too_close_to_tell": 2}, "mean_difference": 0.01, "mean_absolute_difference_as_percent_of_the_mean_size": 0.8, "mean_absolute_difference_in_changes_between_members_as_percent_of_their_mean_size": 0.0}}}, {"quantity": "the threshold at 0 K of dissociative ionisation, in eV", "methods_and_checks": ["A threshold is the least energy that an electron has to bring for the parts at rest, with no barrier or resonance calculated, and a negative one means that the step gives out energy. Single points in PySCF, in a triple-zeta basis with diffuse functions (quadruple zeta for CCSD(T)), on ωB97X-D3(BJ) structures, with a shared spin–orbit shift and, unless the value is vertical, zero-point energy. A member may never have been made. Each ion has the lowest form that any start reached. Other isomers weren't searched for, and may lie lower. The check that follows covers only the members that are marked as within it. On 16 measured thresholds of dissociative ionisation (of halomethanes, three hydrides and three carbonyls), ωB97M-V is off by a mean of 0.25 eV (2.1%), which passes the limit of 3% that was set beforehand, as do its trends."], "members": [{"member": "e⁻ + GaHEt → GaH⁺ + C2H5 + 2 e⁻ (X = H)", "ωB97M-V": 9.67, "PBE0-D3(BJ)": 9.66, "r²SCAN-D4": 9.63, "B2GP-PLYP-D3(BJ)": 9.64, "CCSD(T)": 9.74}, {"member": "e⁻ + GaMeEt → GaMe⁺ + C2H5 + 2 e⁻ (X = Me)", "ωB97M-V": 8.97, "PBE0-D3(BJ)": 8.95, "r²SCAN-D4": 8.92, "B2GP-PLYP-D3(BJ)": 8.96, "CCSD(T)": 9.07}, {"member": "e⁻ + GaEt2 → GaEt⁺ + C2H5 + 2 e⁻ (X = Et)", "ωB97M-V": 8.57, "PBE0-D3(BJ)": 8.53, "r²SCAN-D4": 8.5, "B2GP-PLYP-D3(BJ)": 8.56, "CCSD(T)": 8.7}, {"member": "e⁻ + GaEtCl → GaCl⁺ + C2H5 + 2 e⁻ (X = Cl)", "ωB97M-V": 10.56, "PBE0-D3(BJ)": 10.53, "r²SCAN-D4": 10.52, "B2GP-PLYP-D3(BJ)": 10.52, "CCSD(T)": 10.61}], "agreement": {"margin": 0.05, "all methods": {"on_each_member's_sign": {"agree": 4, "disagree": 0}, "on_each_pair's_order": {"agree": 6, "disagree": 0}}, "PBE0-D3(BJ) against ωB97M-V": {"on_each_member's_sign": {"agree": 4, "disagree": 0}, "on_each_pair's_order": {"agree": 6, "disagree": 0}, "mean_difference": -0.025, "mean_absolute_difference_as_percent_of_the_mean_size": 0.3, "mean_absolute_difference_in_changes_between_members_as_percent_of_their_mean_size": 1.5}, "r²SCAN-D4 against ωB97M-V": {"on_each_member's_sign": {"agree": 4, "disagree": 0}, "on_each_pair's_order": {"agree": 6, "disagree": 0}, "mean_difference": -0.05, "mean_absolute_difference_as_percent_of_the_mean_size": 0.5, "mean_absolute_difference_in_changes_between_members_as_percent_of_their_mean_size": 1.5}, "B2GP-PLYP-D3(BJ) against ωB97M-V": {"on_each_member's_sign": {"agree": 4, "disagree": 0}, "on_each_pair's_order": {"agree": 6, "disagree": 0}, "mean_difference": -0.0225, "mean_absolute_difference_as_percent_of_the_mean_size": 0.2, "mean_absolute_difference_in_changes_between_members_as_percent_of_their_mean_size": 1.6}, "CCSD(T) against ωB97M-V": {"on_each_member's_sign": {"agree": 4, "disagree": 0}, "on_each_pair's_order": {"agree": 6, "disagree": 0}, "mean_difference": 0.0875, "mean_absolute_difference_as_percent_of_the_mean_size": 0.9, "mean_absolute_difference_in_changes_between_members_as_percent_of_their_mean_size": 4.0}}}, {"quantity": "the threshold at 0 K of dissociative attachment, with the electron on what remains, in eV", "methods_and_checks": ["A threshold is the least energy that an electron has to bring for the parts at rest, with no barrier or resonance calculated, and a negative one means that the step gives out energy. Single points in PySCF, in a triple-zeta basis with diffuse functions (quadruple zeta for CCSD(T)), on ωB97X-D3(BJ) structures, with a shared spin–orbit shift and, unless the value is vertical, zero-point energy. A member may never have been made. Each ion has the lowest form that any start reached. Other isomers weren't searched for, and may lie lower. Thresholds of attachment aren't checked against measurements."], "members": [{"member": "e⁻ + GaHEt → GaH⁻ + C2H5 (X = H)", "ωB97M-V": 1.17, "PBE0-D3(BJ)": 1.1, "r²SCAN-D4": 0.99, "B2GP-PLYP-D3(BJ)": 1.22, "CCSD(T)": 1.13}, {"member": "e⁻ + GaEtCl → GaCl⁻ + C2H5 (X = Cl)", "ωB97M-V": 0.47, "PBE0-D3(BJ)": 0.45, "r²SCAN-D4": 0.36, "B2GP-PLYP-D3(BJ)": 0.51, "CCSD(T)": 0.48}], "agreement": {"margin": 0.05, "all methods": {"on_each_member's_sign": {"agree": 2, "disagree": 0}, "on_each_pair's_order": {"agree": 1, "disagree": 0}}, "PBE0-D3(BJ) against ωB97M-V": {"on_each_member's_sign": {"agree": 2, "disagree": 0}, "on_each_pair's_order": {"agree": 1, "disagree": 0}, "mean_difference": -0.045, "mean_absolute_difference_as_percent_of_the_mean_size": 5.5, "mean_absolute_difference_in_changes_between_members_as_percent_of_their_mean_size": 7.1}, "r²SCAN-D4 against ωB97M-V": {"on_each_member's_sign": {"agree": 2, "disagree": 0}, "on_each_pair's_order": {"agree": 1, "disagree": 0}, "mean_difference": -0.145, "mean_absolute_difference_as_percent_of_the_mean_size": 17.7, "mean_absolute_difference_in_changes_between_members_as_percent_of_their_mean_size": 10.0}, "B2GP-PLYP-D3(BJ) against ωB97M-V": {"on_each_member's_sign": {"agree": 2, "disagree": 0}, "on_each_pair's_order": {"agree": 1, "disagree": 0}, "mean_difference": 0.045, "mean_absolute_difference_as_percent_of_the_mean_size": 5.5, "mean_absolute_difference_in_changes_between_members_as_percent_of_their_mean_size": 1.4}, "CCSD(T) against ωB97M-V": {"on_each_member's_sign": {"agree": 2, "disagree": 0}, "on_each_pair's_order": {"agree": 1, "disagree": 0}, "mean_difference": -0.015, "mean_absolute_difference_as_percent_of_the_mean_size": 3.0, "mean_absolute_difference_in_changes_between_members_as_percent_of_their_mean_size": 7.1}}}]}